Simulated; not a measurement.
{"formula": "PbWO4", "space_group": "I4_1/a", "property": "relaxed structure and ground state", "method": {"name": "r²SCAN0", "program": "dft", "in_general": "The crystal is relaxed with density functional theory in a plane-wave PAW code, using r²SCAN0, a hybrid of r²SCAN with a quarter of exact exchange, with spin. DFT starts from a learned potential's guess (PET-MAD or PET-OMat) where that lies near the starting structure, and from the starting structure too where the guess goes far. A few collinear magnetic orders are tried wherever a moment survives, and the relaxation keeps the starting symmetry unless such an order lowers it. All this is at 0 K, for perfectly ordered crystals, without zero-point energy, spin–orbit coupling, a Hubbard U or long-range dispersion forces. Here r²SCAN relaxes each crystal first and searches its magnetic orders. r²SCAN0 then relaxes it again on a coarser k-mesh, and its energy is corrected to the usual mesh by the change that r²SCAN shows between the two. In HSE06, where we tested it, that leaves an error of about 2 meV per atom in an insulator, and up to 20 in a metal. Where both functionals give a crystal no moments and a gap of over 0.15 eV, and r²SCAN shows that the coarser mesh displaces its structure, that is corrected in the same way.", "caveats": ["Spin–orbit coupling, which is left out, may narrow this gap. In our tests on 186 insulators with lead, pooled over methods from PBE and r²SCAN to hybrids and G₀W₀, it took 0.3 eV off the gap in the median, and up to 1.4."]}, "structure": {"origin_choice": 2, "cell": {"a": 5.465, "c": 11.973}, "sites": [["Pb", "4a", 0, 0.25, 0.125], ["W", "4b", 0, 0.25, 0.625], ["O", "16f", 0.1403, 0.0193, 0.707]], "relaxed_in": "r²SCAN0", "starting_structure": "a measured one from the Crystallography Open Database", "before_relaxation": {"space_group": "I4_1/a", "origin_choice": 2, "cell": {"a": 5.432, "c": 12.048}, "sites": [["Pb", "4a", 0, 0.25, 0.125], ["W", "4b", 0, 0.25, 0.625], ["O", "16f", 0.1416, 0.0158, 0.7092]]}}, "values": {"volume_Å3_per_atom": 14.9, "density_g_per_cm3": 8.45, "formation_energy_eV_per_atom": -2.0, "band_gap_eV": 5.5, "least_direct_gap_eV": 5.63, "magnetic_order": "none"}, "measured": ["Measured at 290 K: a = 5.432 Å and c = 12.048 Å (Chipaux et al., Journal of Alloys and Compounds, 2001; COD 9009813). The relaxed volume is 0.6% larger. In the measured cell, the relaxed fractional coordinates put every atom within 0.04 Å of its measured place."], "notes_on_the_results": {"notes": ["Relaxed PbWO₄: space group I4_1/a, 12 atoms in the primitive cell, 14.90 Å³ per atom, 8.45 g/cm³", "Neighbours: Pb has 8 O (4 at 2.61 and 4 at 2.65 Å) [PbO₈ triangular dodecahedron]. W has 4 O at 1.77 Å [WO₄ tetrahedron]. O has 1 W at 1.77 Å and 2 Pb at 2.61 and 2.65 Å. The shortest Pb–W distance is 3.86 Å.", "Formation energy: −2.000 eV per atom, from fcc Pb (space group Fm-3m), bcc W (space group Im-3m) and O₂ molecules.", "Magnetism: no moments.", "r²SCAN had relaxed the crystal to 15.06 Å³ per atom.", "Band gap (r²SCAN0): 5.50 eV, indirect, from a point near k = (0.34, 0.4, 0) to a point near k = (0.47, 0.02, 0). The least direct gap is 5.63 eV, at a point near k = (0.46, 0, 0). Spin–orbit coupling, which is left out, may narrow this gap. In our tests on 186 insulators with lead, pooled over methods from PBE and r²SCAN to hybrids and G₀W₀, it took 0.3 eV off the gap in the median, and up to 1.4. On this structure r²SCAN's gap is 3.76 eV, and its least direct gap is 3.88 eV. Here k is in the reciprocal axes of the conventional cell."]}, "run_times": {"this_calculation": ["r²SCAN single point, 3 runs (12 atoms): from 5 s (16 k-points) to 41 s (75 k-points, spin-polarised) on 4 vCPUs (Intel Xeon), summing to 60 s.", "r²SCAN relaxation (12 atoms, 75 k-points, 6 steps): 65 s on 4 vCPUs (Intel Xeon).", "r²SCAN relaxation (12 atoms, 200 k-points, 2 steps): 13 s on 16 vCPUs (Intel Xeon).", "r²SCAN0 relaxation (12 atoms, 16 k-points, 5 steps): 51 s on 16 vCPUs (Intel Xeon).", "r²SCAN single point with band energies, 3 runs (12 atoms, 75 k-points): from 6 s (bands at 35 k-points) to 12 s (bands at 15 k-points) on 4 vCPUs (Intel Xeon), summing to 27 s.", "r²SCAN0 single point with band energies (12 atoms, 32 k-points, bands at 3 k-points): 77 s on 16 vCPUs (Intel Xeon).", "Together these used 48 vCPU-minutes."]}}